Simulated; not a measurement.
{"kind": "the pinning of a ferroelectric domain wall by a point defect", "material": "Hf₀.₅Zr₀.₅O₂ (ordered, in planes that alternate along c)", "phase": "the polar orthorhombic phase (Pca2₁), with its long axis a, its polar and spacer layers of oxygen stacked along b, and its polar axis c. Its non-polar parent is taken as the cubic fluorite", "condition": "a bulk crystal strained across its polar axis, by +1% in both directions, with c relaxed, as in a film", "wall": "180° wall on (010), with the tetragonal pattern reversed and the polar layers in register, which is locally Pbca", "domains": "B is A under the operation (a,b,−c) about a cation's site of the cubic fluorite. The tetragonal pattern is the oxygen columns' alternating shift along a.", "route": "As the wall moves, the threefold oxygens pass through the cations' plane, into the next tetrahedron along c. A layer that is half switched shears towards the monoclinic phase, and isn't counted as a form of this wall.", "defect": "a vacancy of O, neutral", "site": "at (0.25, 0.75, 0.25) of the non-polar parent's cell. The oxygen's site has 3 cation neighbours in A and 3 in B", "method": "Plane-wave PAW DFT at 0 K, with no applied field and no zero-point energy, in our DFT code, whose builds are named with the runs below. The main method is r²SCAN+rVV10, on whose forces the structures were relaxed. The periodic cell has 168 sites and two walls, and is 36 Å long. Its vectors are held at the clean cell's, midway through a step. The defect repeats every 7.3 Å along the wall, one to 53 Å², and every energy is for that area. One wall was put at 4 places, 5.1 Å apart. At each, the defect began on its own site, wherever the switching had carried that, and its diffusion wasn't searched. Deep in a domain the defect lies 12.7 Å or more from either wall. Each time DFT relaxed it, the learned potential PET-MAD then relaxed 11 shaken copies, and DFT tried the lowest other forms that it found, and those from the wall's other places, if any. PET-MAD also relaxed up to 22 starts each time with one nearby oxygen moved by about 1 Å. DFT tried up to three low forms from those, and any like forms from the other places, short of a hop, which lowered none of the structures. Switching carries the defect along, and a wall that leaves it behind wasn't calculated. A wall's stated distance leaves out any slide or lean of under a fifth of a step. At its lowest place, the host's moves and any empty site count from a clean cell whose wall lies only about there, which can shift them by 0.1 Å or more. A climbing elastic band joins each place to the next. It began on the clean wall's path, and on another too where PET-MAD found a lower one from other orders of the moving rows. The values in r²SCAN, PBEsol, LDA and HSE06 are single points on the main method's structures, stretched to each one's own lattice, which tend to agree better than separate relaxations would. Our DFT code's energies are on a shifted 2×2×1 k-mesh, at a cutoff of 540 eV (510 in HSE06). Its search for lower electronic states was on for each of those points. They began as closed shells, and all of the main method's were also tested with spin.", "numerical_checks": "For 55 cases in AlN, GaN and ZnO, a cell of 1.5 or 2 times the area, with longer columns, changed 54 bindings by 0.012 eV on average (7% of their mean size, and 0.15 eV at most, though some under 0.04 eV rose by half or more), and one by 0.22 eV, or 46% (GaN's N vacancy with a charge of +3, which took another form in the wider cell). But the barrier through the defect, less the clean wall's, fell in 46 of the 47 that have one, on average by about 100% of its mean size, and in nine enough to change its sign. For three defects in PbTiO₃, at 2.25 times the area, those two changes were 27% and 87%. For six at HfO₂'s Pbca wall, at twice the area, they were 7% and 104%, and for a charged vacancy the second changed sign. At another of HfO₂'s (010) walls three bindings fell by 8 to 38%, most for a charged vacancy that had held the wall partway through a step. So barriers, and such bindings, hold only for the cell that is named. Other walls of fluorites, and the niobates, hadn't been compared so. In 16 cases VASP's bindings on the same structures differed by 4% on average. Three times as many shaken copies changed none of 15 defects in AlN, HfO₂ and PbTiO₃ by over 1 meV, but shakes can miss a lower form altogether. Only fluorites can have had such starts, and the method says if they did. ", "series": ["The 180° wall on (010), with the tetragonal pattern reversed and the polar layers in register, which is locally Pbca, moving so that the threefold oxygens pass through the cations' plane, into the next tetrahedron along c, in Hf₀.₅Zr₀.₅O₂ (ordered, in planes that alternate along c), a bulk crystal strained across its polar axis, by +1% in both directions, with c relaxed, as in a film, with a defect at (0.25, 0.75, 0.25) of the non-polar parent's cell, in a supercell of 168 sites, changing the defect", "The 180° wall on (010), with the tetragonal pattern reversed and the polar layers in register, which is locally Pbca, moving so that the threefold oxygens pass through the cations' plane, into the next tetrahedron along c, in Hf₀.₅Zr₀.₅O₂ (ordered, in planes that alternate along c), with a vacancy of O, neutral, at (0.25, 0.75, 0.25) of the non-polar parent's cell, changing the biaxial strain"], "lab_check": "No measured wall energy, barrier or binding energy was found for HfO₂ or ZrO₂, so these values are unchecked. Of the first twelve 180° walls calculated in Hf₀.₅Zr₀.₅O₂, the main method's lowest is the one that is locally Pbca, which is the one that has been imaged (PMC8814215). That is a weak test, since earlier calculations agree. A preprint's line scans find more La at two of HfO₂'s walls than in the domains (arXiv:2603.15041), and our mark, set beforehand, was that La paired with a vacancy binds by over 0.05 eV at more than half of the walls. It does so at four of the six that were calculated, one of them by only 0.07 eV, and the other two give no binding, since the vacancy hops. That too is weak, as it tests only a sign, and our rule for telling a hop was settled after those runs.", "frame": "The wall lies in the xy plane, with the domain A above it and B below, and a step moves it upwards, so that B grows. From the non-polar parent, A's cations are shifted against its anions towards +x, and B's towards −x, and at a 90° wall both towards +z as well. A row is a line of atoms along x.", "meanings": "The binding energy is how far the lowest of the wall's places lies below the defect deep in the domain that it prefers. It's about zero or negative for a defect that repels the wall. It's counted from the named site, and another may be far lower even in a domain. The highest climb is the largest rise from any place to a later one as the wall passes, where steps beyond those calculated are taken to have the clean barrier.", "binding_energy_eV": {"r²SCAN+rVV10": 0.012, "r²SCAN": 0.011, "PBEsol": 0.017, "LDA": 0.02, "HSE06": 0.008}, "energy_deep_in_B_less_that_deep_in_A_eV": {"r²SCAN+rVV10": 0.0, "r²SCAN": 0.0, "PBEsol": 0.0, "LDA": -0.001, "HSE06": 0.0}, "clean_wall's_barrier_eV": {"r²SCAN+rVV10": 0.78, "r²SCAN": 0.82, "PBEsol": 0.762, "LDA": 0.783, "HSE06": 0.897}, "barrier_of_the_step_through_the_defect_upwards_and_downwards_eV": {"r²SCAN+rVV10": [0.78, 0.721], "r²SCAN": [0.823, 0.768], "PBEsol": [0.76, 0.705], "LDA": [0.772, 0.711], "HSE06": [0.883, 0.837]}, "highest_climb_to_pass_the_defect_upwards_and_downwards_eV": {"r²SCAN+rVV10": [0.833, 0.82], "r²SCAN": [0.868, 0.857], "PBEsol": [0.804, 0.789], "LDA": [0.831, 0.813], "HSE06": [0.937, 0.928]}, "agreement": "Every method puts the defect's binding energy to the wall within 0.02 of zero. The methods agree on the sign of the barrier of the step through the defect, as the mean of its two directions, less the clean wall's, and span 41% of the largest value. The methods agree on the sign of the highest climb to pass the defect, in the harder direction, less the clean wall's barrier, and span 25% of the largest value.", "as_the_wall_passes": {"states": ["defect deep in A", "wall 7.6 Å below the defect", "top of band 1", "wall 2.6 Å below the defect", "top of band 2", "wall 2.5 Å above the defect", "top of band 3", "wall 7.6 Å above the defect", "defect deep in B"], "energies_eV": {"r²SCAN+rVV10": [0.0, 0.0, 0.787, -0.012, 0.768, 0.047, 0.821, 0.001, 0.0], "r²SCAN": [0.0, 0.001, 0.827, -0.011, 0.812, 0.044, 0.857, 0.002, 0.0], "PBEsol": [0.0, 0.0, 0.771, -0.017, 0.742, 0.038, 0.787, 0.0, 0.0], "LDA": [0.0, -0.001, 0.792, -0.021, 0.751, 0.04, 0.81, -0.001, -0.001], "HSE06": [0.0, 0.001, 0.904, -0.008, 0.875, 0.038, 0.928, 0.002, 0.0]}}, "in_r²SCAN+rVV10": {"clean_wall_energy_mJ_per_m2": -9, "single_domain": {"lattice_Å": {"a": 5.303, "b": 5.089, "c": 5.032}, "tensile_stress_GPa": {"a": 4.4, "b": 4.6, "c": 0.0}, "change_of_polarisation_as_the_wall_passes_by_Berry_phases_µC_per_cm2": 136.8}, "deep_in_A": {"a vacancy of O": {"distances_of_the_nearest_counter_ions_from_the_empty_site_Å": [2.05, 2.17, 2.17, 3.19]}, "furthest_move_of_a_host_atom": "O, by 0.07 Å"}, "deep_in_B": {"a vacancy of O": {"distances_of_the_nearest_counter_ions_from_the_empty_site_Å": [2.05, 2.17, 2.17, 3.19]}, "furthest_move_of_a_host_atom": "O, by 0.07 Å"}, "at_the_lowest_of_the_wall's_places": {"a vacancy of O": {"distances_of_the_nearest_counter_ions_from_the_empty_site_Å": [2.06, 2.16, 2.19, 3.27]}, "furthest_move_of_a_host_atom": "O, by 0.08 Å"}}, "from_the_last_filled_level_to_the_first_empty_one_on_the_k-mesh_deep_in_A_deep_in_B_and_at_the_lowest_place_eV": {"r²SCAN+rVV10": [1.49, 1.49, 1.5], "HSE06": [2.09, 2.09, 2.06], "with_the_walls_and_no_defect": {"r²SCAN+rVV10": 4.58, "HSE06": 5.7}}, "structure_in_r²SCAN+rVV10": {"about": "The atoms within 3.9 Å of the defect at the lowest of the wall's places, in Å from it.", "atoms": ["Hf -0.654 0.900 -1.735", "Hf -0.672 -1.788 1.000", "Zr 1.880 0.533 0.988", "O 0.606 -0.721 2.291", "O 0.023 2.599 -0.703", "O -0.007 -2.619 -0.728", "O 0.623 -0.533 -2.666", "O -2.504 -1.303 0.030", "O 0.606 1.932 1.984", "O 2.545 -1.283 0.039", "O -2.512 1.374 -0.773", "O 2.531 1.357 -0.775", "O -1.898 -0.537 2.396", "Zr 1.856 -2.088 -1.698", "Zr -3.129 0.530 0.985", "O -1.870 -0.671 -2.681", "O -1.895 2.132 1.986", "Hf -0.646 0.879 3.346", "Hf -0.638 3.534 1.008", "O 0.603 1.993 -3.116"]}, "run_times": ["r²SCAN+rVV10 relaxation of the unit cell in our DFT code, with starts or steps proposed by the learned potential PET-MAD, and its Berry phases, 2 runs (12 atoms): 55 to 118 s each on 8 vCPUs (AMD EPYC).", "r²SCAN+rVV10 relaxations and elastic bands of a clean wall in our DFT code, with starts or steps proposed by the learned potential PET-MAD and a rough term for long-range fields (84 atoms): 1,960 s on 16 vCPUs (AMD EPYC).", "r²SCAN+rVV10 single points in our DFT code, with a search for lower electronic states, 3 runs (84 to 168 atoms): 310 to 8,010 s each on 16 vCPUs (AMD EPYC, Intel Xeon).", "r²SCAN+rVV10 relaxations and elastic bands of the clean wall in the defect's cell, in our DFT code, with starts or steps proposed by the learned potential PET-MAD (168 atoms): 2,421 s on 16 vCPUs (AMD EPYC).", "r²SCAN+rVV10 relaxations of the defect with the wall at one place, in our DFT code, with starts or steps proposed by the learned potential PET-MAD, 6 runs (167 atoms): 150 to 475 s each on 16 vCPUs (Intel Xeon).", "r²SCAN+rVV10 relaxations in our DFT code, where the defect's forms at the wall's places differed, from each other's: 7 s on 16 vCPUs (Intel Xeon).", "a search by the learned potential PET-MAD for forms of the defect with one anion moved far, and r²SCAN+rVV10 relaxations in our DFT code of any low ones, 6 runs: 208 to 445 s each on 16 vCPUs (Intel Xeon).", "r²SCAN+rVV10 elastic bands of one step of the wall, in our DFT code, with starts or steps proposed by the learned potential PET-MAD, 3 runs (167 atoms): 975 to 1,492 s each on 16 vCPUs (AMD EPYC, Intel Xeon).", "r²SCAN relaxation of the unit cell in our DFT code, with starts or steps proposed by the learned potential PET-MAD, and its Berry phases, 2 runs (12 atoms): 61 to 97 s each on 8 vCPUs (AMD EPYC).", "r²SCAN single points in our DFT code, with a search for lower electronic states, 2 runs (167 to 168 atoms): 679 to 1,217 s each on 16 vCPUs (AMD EPYC, Intel Xeon).", "PBEsol relaxation of the unit cell in our DFT code, with starts or steps proposed by the learned potential PET-MAD, and its Berry phases, 2 runs (12 atoms): 62 to 91 s each on 8 vCPUs (AMD EPYC).", "PBEsol single points in our DFT code, with a search for lower electronic states, 2 runs (167 to 168 atoms): 178 to 391 s each on 16 vCPUs (AMD EPYC, Intel Xeon).", "LDA relaxation of the unit cell in our DFT code, with starts or steps proposed by the learned potential PET-MAD, and its Berry phases, 2 runs (12 atoms): 55 to 94 s each on 8 vCPUs (AMD EPYC).", "LDA single points in our DFT code, with a search for lower electronic states, 2 runs (167 to 168 atoms): 146 to 469 s each on 16 vCPUs (AMD EPYC, Intel Xeon).", "HSE06 relaxation of the unit cell in our DFT code, with starts or steps proposed by the learned potential PET-MAD, 2 runs (12 atoms): 60 to 105 s each on 8 vCPUs (AMD EPYC).", "HSE06 single points in our DFT code, with a search for lower electronic states (168 atoms): 97 s on one H100.", "HSE06 single points in our DFT code, with a search for lower electronic states (167 atoms): 13,489 s on 16 vCPUs (Intel Xeon)."]}